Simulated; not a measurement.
{"formula": "Ti2Mo2C3", "space_group": "C2/m", "property": "optical response and colour of a metal", "method": {"name": "r²SCAN", "program": "dft", "known_error": "In our tests on 21 metals, its reflectance near 633 nm missed the measured one by 4 percentage points in the median, but by 19 to 28 in copper, TiN and AuAl₂, and in an earlier test by 38 in VN."}, "notes": ["The spectrum is that of independent particles, without local fields or spin–orbit coupling. The free electrons' damping isn't calculated, but taken as 0.1 eV. The transitions between bands are smeared by 0.1 eV, and their lifetimes, which would smooth peaks and dips, are left out.", "A reflectance is a flat surface's at normal incidence, and the colour is that of its mirror reflection in daylight. They and ε are means over polarisations. The film is free-standing and has that mean ε, and the sunlight is AM1.5G. The sphere is far smaller than the wavelength, and a value for a range is a mean over photon energy.", "The lowest plasmon is taken as the first energy at which ε₁ rises through zero with an ε₂ under 2, or under 5 if that zero is sharp. The strongest peak of energy loss can lie far higher. Over 8 eV ε₁ often grazes zero, so the plasmon can be many eV wide, and another zero could have counted. Its energy hasn't been tested against measurement."], "structure": {"cell": {"a": 10.008, "b": 3.067, "c": 5.309, "beta": 100.15}, "sites": [["Ti", "4i", 0.1324, 0, 0.3706], ["Mo", "4i", 0.3727, 0, 0.1053], ["C", "2a", 0, 0, 0], ["C", "4i", 0.2504, 0, 0.7426]], "relaxed_in": "r²SCAN", "starting_structure": "a calculated one from the Alexandria database"}, "values": {"unscreened_plasma_energy_of_free_electrons_eV": 4.18, "least_unscreened_plasma_energy_over_polarisations_eV": 3.94, "polarisation_of_plasmon_and_onset": "in the direction in which the crystal conducts best", "lowest_plasmon_eV": 23.42, "interband_onset_eV": null, "reflectance_percent": {"450 nm": 47, "550 nm": 54, "633 nm": 56, "650 nm": 57}, "permittivity_at_633_nm": {"ε1": 0.1, "ε2": 24}, "interband_ε2": {"0.5 eV": 62, "0.75 eV": 37, "1 eV": 30, "1.25 eV": 28, "1.5 eV": 27, "2 eV": 23, "3 eV": 14, "5 eV": 11}, "colour_CIELAB": {"L*": 78, "a*": 0, "b*": 7, "C*": 7}, "sunlight_absorbed_by_an_opaque_piece_percent": 43, "daylight_through_a_10_nm_film_percent": 23, "width_of_hyperbolic_range_eV": 0.0, "absorption_of_a_small_sphere_in_water_um2_per_um3": {"400 to 700 nm": 14, "700 to 1350 nm": 4.9}, "mean_interband_ε2_from_800_to_2500_nm": 34}, "ground_state": {"method": "r²SCAN", "program": "dft", "energy_above_hull_meV_per_atom": 127, "magnetic_order": "none"}, "notes_on_the_results": {"notes": ["The free electrons' plasma energy is 4.18 eV (4.5 along b, 4.1 at 45° from a and 3.9 at 34° from c). The plasmon is given for light polarised in the direction in which the crystal conducts best. That polarisation's ε₁ first rises through zero at 1.18 eV, but with an ε₂ of 25 that is too damped to count as a plasmon. The lowest zero that is sharp, or has little loss, is the plasmon at 23.42 eV.", "For light polarised in the direction in which the crystal conducts best, the ε₂ of the transitions between bands is already over 1 at 0.3 eV, the lowest energy that is looked at, so no onset is given. A clear window, in which it stays under 1 just above the plasmon, is looked for only where the plasmon lies under 5 eV.", "At 633 nm, by axis, ε is −1.7 + 23i at 47° from a, −0.30 + 25i along b and 2.3 + 23i at 37° from c. Depending on the polarisation, the reflectance runs from 55 to 57%, a contrast of 3 points by the unrounded values.", "The absorption of a small sphere of it in water has no strong, clear peak between 0.5 and 5 eV, but rises to 42 μm² per μm³ by 5 eV. The sphere's plasmon needs ε₁ near −3.5 and a small ε₂.", "From 1.39 eV to 2.67 eV, ε₁ is negative for one polarisation and positive for another, and that is the widest of several such stretches. But to count as hyperbolic it has to be larger in size than ε₂ in both, and no such range is 0.05 eV wide. Within that stretch it comes nearest at 2.28 eV, where ε is −2.8 + 18i along b and 2.5 + 19i at 34° from c.", "The remaining notes are on the crystal's structure and ground state.", "Another structure of this formula, one from Alexandria in space group C2/m too but with its atoms arranged differently, lies 92 meV per atom below the crystal."]}, "run_times": {"this_property": ["r²SCAN single point with independent-particle optics (7 atoms, 784 k-points, 81 bands, k·p interpolation between the k-points): 95 s on 4 vCPUs (AMD EPYC)."]}}